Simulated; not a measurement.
{"formula": "C11H17N3O3", "space_group": "Pc", "property": "band gap", "method": {"name": "HSE06, without phonons or spin–orbit coupling, but for the values that name the coupling", "program": "dft", "known_error": "In our tests on crystals of molecules or rare-gas atoms, HSE06's gap was 2 to 4.6 eV narrower than our G₀W₀'s and 3.8 narrower than one measured band gap, though 0.3 above one edge of absorption."}, "notes": ["Coordinates of k are in the reciprocal axes of the conventional cell."], "caution": "The crystal's structure or ground state is in some doubt; see the notes after the results.", "structure": {"cell": {"a": 3.859, "b": 8.301, "c": 17.117, "beta": 100.37}, "sites": [["C", "2a", 0, 0.0045, 0], ["C", "2a", 0.0746, 0.1719, 0.9868], ["C", "2a", 0.0624, 0.1151, 0.4434], ["C", "2a", 0.2783, 0.3744, 0.8995], ["C", "2a", 0.2744, 0.0949, 0.8627], ["C", "2a", 0.2784, 0.1881, 0.3235], ["C", "2a", 0.4752, 0.4729, 0.1999], ["C", "2a", 0.5689, 0.442, 0.628], ["C", "2a", 0.676, 0.2686, 0.6472], ["C", "2a", 0.8221, 0.0723, 0.1332], ["C", "2a", 0.8695, 0.9567, 0.0693], ["H", "2a", 0.0343, 0.2402, 0.2915], ["H", "2a", 0.2167, 0.4486, 0.9473], ["H", "2a", 0.1139, 0.4092, 0.8435], ["H", "2a", 0.2788, 0.4594, 0.725], ["H", "2a", 0.4357, 0.2827, 0.3566], ["H", "2a", 0.3439, 0.4443, 0.5789], ["H", "2a", 0.3681, 0.3537, 0.1835], ["H", "2a", 0.422, 0.1311, 0.282], ["H", "2a", 0.455, 0.2013, 0.6626], ["H", "2a", 0.5539, 0.389, 0.8946], ["H", "2a", 0.6312, 0.165, 0.1096], ["H", "2a", 0.7055, 0.4594, 0.247], ["H", "2a", 0.7422, 0.0108, 0.1832], ["H", "2a", 0.7809, 0.5067, 0.6067], ["H", "2a", 0.8358, 0.2698, 0.5332], ["H", "2a", 0.8886, 0.2615, 0.6991], ["H", "2a", 1.067, 0.1369, 0.1534], ["O", "2a", 0.0029, 0.2618, 0.4481], ["O", "2a", 0.0302, 0.2837, 0.0311], ["O", "2a", 0.3941, 0.1342, 0.8038], ["N", "2a", 0.2072, 0.2068, 0.9172], ["N", "2a", 0.2026, 0.0641, 0.3783], ["N", "2a", 0.7918, 0.196, 0.5788]], "relaxed_in": "r²SCAN+rVV10", "starting_structure": "a measured one from the Crystallography Open Database"}, "values": {"band_gap_eV": 4.22, "gap_type": "indirect", "valence_top_at": "zone-boundary point k = (0.5, 0.5, 0)", "conduction_bottom_at": "Γ", "least_direct_gap_eV": 4.42, "least_direct_gap_at": "Γ", "band_gap_with_spin_orbit_eV": 4.22}, "ground_state": {"method": "r²SCAN+rVV10", "program": "dft", "energy_above_hull_meV_per_atom": 124, "band_gap_eV": 3.4, "magnetic_order": "none"}, "notes_on_the_results": {"notes": ["Spin–orbit coupling doesn't change the gap in r²SCAN on this structure, and so is taken not to change HSE06's.", "The remaining notes are on the crystal's structure and ground state.", "Its volume ends 9% smaller and its cell's a ends 6% shorter than in the measured structure from which it began. The calculation leaves out thermal and zero-point expansion."]}, "run_times": {"this_property": ["HSE06 single point with band energies (68 atoms, 18 k-points, bands at 6 k-points): 1.8 min on 16 vCPUs (Intel Xeon).", "r²SCAN single point, 2 runs (68 atoms): 14 s (16 k-points) and 15 s (80 k-points) on 16 vCPUs.", "r²SCAN single point with band energies, 2 runs (68 atoms, 16 k-points): 9 s (bands at 12 k-points) and 17 s (bands at 37 k-points) on 16 vCPUs (AMD EPYC).", "r²SCAN+SOC single point with band energies (68 atoms, 16 k-points, with a search for the band edges over many further k-points): 91 s on 16 vCPUs (AMD EPYC).", "Together these used 68 vCPU-minutes.", "Of these, the runs added for a study of the band edges with spin–orbit coupling (methods run: r²SCAN, r²SCAN+SOC) used 39 vCPU-minutes.", "A calculation may also rest on runs that weren't added for it."]}}